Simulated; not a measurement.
{"formula": "ZnAl2GeN4", "space_group": "I-42m", "property": "surface energy and band edges", "of": {"face": "(1 0 1)", "terminations": ["Zn, with N at 0.54 Å beneath it as cut", "N, with Al at 0.45 Å beneath it as cut"]}, "method": {"name": "r²SCAN on a slab", "program": "dft"}, "notes": ["The cut breaks 9.1 Al–N (1.89 Å) and 9.1 Zn–N (2.03 Å) bonds per nm², for the two new faces together.", "The slab's two sides differ, so its energy and stress are their means, and any pair of numbers is in the order of the terminations.", "The slab is bare and stoichiometric. A learned potential (PET-OMat) chose its cut.", "The remaining notes are on the crystal's structure and ground state.", "The gap in r²SCAN is typically 20 to 30% too narrow, by our tests."], "caution": "Some of these results are doubtful; see the notes after them.", "values": {"mean_surface_energy_J_per_m2": null, "ionisation_energy_eV": null, "electron_affinity_eV": null}, "structure": {"cell": {"a": 4.462, "c": 8.725}, "sites": [["Zn", "2a", 0, 0, 0], ["Al", "4d", 0, 0.5, 0.25], ["Ge", "2b", 0, 0, 0.5], ["N", "8i", 0.2334, 0.2334, 0.3693]], "relaxed_in": "r²SCAN", "starting_structure": "a calculated one from the Alexandria database", "slab": {"atoms": 40, "thickness_A": 19.9, "surface_cell": {"a": 4.46, "b": 5.38, "gamma": 114.5}}}, "ground_state": {"method": "r²SCAN", "program": "dft", "energy_above_hull_meV_per_atom": 9, "magnetic_order": "none"}, "notes_on_the_results": {"notes": ["As cut, the slab has an electric field inside, from a polar cut or from charge that passes between its sides, and it wasn't relaxed. Another termination of this face needn't have one. Such a field tilts a slab's levels, and makes its energy depend on its thickness. So its figures are unreliable, and none is given as a value."], "on_the_method": {"known_error": "None applies, since it gives no value."}}, "run_times": {"this_property": ["The learned potential PET-OMat, first guess at the structure, which DFT may not use (8 atoms): 9 s on 4 vCPUs (AMD EPYC).", "The learned potential PET-OMat, screening and relaxations of candidate slabs, 4 runs (at most 128 atoms): from 84 s (1 face) to 8.4 min (13 faces) on 16 vCPUs (AMD EPYC), summing to 13 min.", "r²SCAN single point, 18 runs: from 15 s (48 atoms, 16 k-points, cell with vacuum) to 4.4 min (80 atoms, 77 k-points, cell with vacuum) on 16 vCPUs (AMD EPYC), summing to 22 min.", "r²SCAN single point, 14 runs: from 3 s (8 atoms, 128 k-points) to 1.9 min (8 atoms, 2,431 k-points) on 4 vCPUs, summing to 8.9 min.", "r²SCAN relaxation in a fixed cell (32 atoms, 9 k-points, cell with vacuum, 5 steps): 27 s on 4 vCPUs (Intel Xeon 6975P-C).", "r²SCAN relaxation in a fixed cell, 5 runs (cell with vacuum): from 17 s (48 atoms, 6 k-points, 5 steps) to 49 s (80 atoms, 15 k-points, 4 steps) on 16 vCPUs (AMD EPYC), summing to 2.5 min.", "r²SCAN single point with band energies, 3 runs (cell with vacuum): from 34 s (48 atoms, 16 k-points, bands at 24 k-points) to 1.8 min (80 atoms, 12 k-points, bands at 29 k-points) on 16 vCPUs (AMD EPYC), summing to 4.1 min.", "r²SCAN single point with band energies (8 atoms, 75 k-points, bands at 1 k-point): 6 s on 4 vCPUs (AMD EPYC).", "HSE06 single point (8 atoms, 75 k-points): 14 s on 16 vCPUs (Intel Xeon).", "HSE06 single point, 3 runs (cell with vacuum): from 2.6 min (32 atoms, 9 k-points) to 15 min (48 atoms, 8 k-points) on 16 vCPUs (AMD EPYC), summing to 28 min.", "Together these used 19 vCPU-hours.", "These runs were for 7 cuts of its faces together."]}}